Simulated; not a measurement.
{"formula": "Nb4InGaB2", "space_group": "P-6m2", "property": "orbital make-up of the electronic states", "method": {"name": "r²SCAN, with Löwdin's projections of the states", "program": "our DFT code", "known_error": "In our tests on 61 crystals, our DFT code and VASP agreed within 0.05 eV on a centre and 1 point on a share nine times in ten, but another choice of orbitals often changes a share by 10 to 60% of itself, and typically moves a centre by 0.1 eV, or by 0.3 for an early metal's d and 0.7 for a metal's p."}, "notes": ["Our DFT code projects the states on free atoms' orbitals, made orthogonal by Löwdin's method, and our own script averages over energy, so counts and shares are approximate.", "A shell's centre is the mean energy of the middle 80% of its filled states, over all its element's atoms, and its marks are the means around their 10% and 90% points. Its count includes its share of the bonds, so a formally empty shell has one too.", "Energies are from the Fermi level, and states are counted down to −17 eV. A shell may have gaps between its marks, so its centre is a mean and needn't be a level. Weight in a distant band can pull a mark far out, and the centre too.", "Densities of states are of both spins, and are converged to about 5%, except beside narrow peaks and in dips. Those at the Fermi level are averaged over about 0.1 eV, so beside a steep edge they take in its tail.", "The rest of the states lies in shells that aren't named, such as most elements' outer s, or in no orbital, as between the atoms. Most metals' empty p shells aren't projected on, so their neighbours' counts and shares take in part of that weight.", "These states are calculated without spin–orbit coupling, which would split In 5p."], "values": {"filled_shells": {"Nb 4d": {"electrons_per_atom": 4.1, "centre_eV": -2.47, "lower_mark_eV": -6.0, "upper_mark_eV": -0.7}, "In 5s": {"electrons_per_atom": 1.1, "centre_eV": -5.46, "lower_mark_eV": -8.3, "upper_mark_eV": -2.1}, "In 5p": {"electrons_per_atom": 2.1, "centre_eV": -2.79, "lower_mark_eV": -7.0, "upper_mark_eV": -0.9}, "Ga 4s": {"electrons_per_atom": 1.2, "centre_eV": -6.0, "lower_mark_eV": -8.3, "upper_mark_eV": -2.8}, "Ga 4p": {"electrons_per_atom": 2.1, "centre_eV": -2.43, "lower_mark_eV": -6.7, "upper_mark_eV": -0.9}, "B 2p": {"electrons_per_atom": 2.4, "centre_eV": -2.92, "lower_mark_eV": -4.5, "upper_mark_eV": -1.6}}, "states_at_the_fermi_level_per_eV_per_atom": 0.28, "mean_states_per_eV_per_atom_in_ranges_from_the_fermi_level": {"−1.5 to 0 eV": 0.56, "−0.3 to 0 eV": 0.26, "0 to 0.3 eV": 0.28, "0 to 1.5 eV": 0.46}, "shares_at_the_fermi_level_percent": {"Nb 4d": 84, "Ga 4p": 7, "In 5p": 4, "B 2p": 2, "the rest": 2}, "states_at_the_fermi_level_per_eV_per_atom_of_its_element": {"Nb 4d": 0.48, "In 5s": 0.006, "In 5p": 0.08, "Ga 4s": 0.006, "Ga 4p": 0.15, "B 2p": 0.026}}, "structure": {"cell": {"a": 3.221, "c": 14.09}, "sites": [["Nb", "2g", 0, 0, 0.3482], ["Nb", "2h", "1/3", "2/3", 0.1709], ["In", "1a", 0, 0, 0], ["Ga", "1d", "1/3", "2/3", 0.5], ["B", "2i", "2/3", "1/3", 0.2592]], "relaxed_in": "r²SCAN", "starting_structure": "a calculated one from the Open Quantum Materials Database"}, "ground_state": {"method": "r²SCAN", "program": "our DFT code", "energy_above_hull_meV_per_atom": 89, "magnetic_order": "none"}, "notes_on_the_results": {"notes": ["Within 1.5 eV of the Fermi level the density of states, per eV and atom and averaged over about 0.1 eV, is highest (0.88) at −1.05 eV. Within 1.5 eV of the Fermi level it is lowest (0.24) at −0.25 eV."]}, "run_times": {"this_property": ["Our DFT code, r²SCAN single point with density of states (8 atoms, 507 k-points, 2,645-point k-mesh for the density of states): 53 s on 4 vCPUs (AMD EPYC)."]}}